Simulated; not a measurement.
{"formula": "MgHg2Se3", "space_group": "Imm2", "property": "point defect", "of": {"defect": "Hg on Mg's site"}, "method": {"name": "HSE06 supercell at one k-point, with the atoms held where r²SCAN+rVV10 left them after a search in PBEsol, and corrected for its size", "program": "VASP 6.6.1, with our DFT code for the band gap and the permittivities, and pydefect 0.10.1 for the correction"}, "notes": ["An electron that might trap itself beside it wasn't sought. Only the nearest neighbours are listed, so longer bonds may be left out."], "caution": "Some of these results are doubtful; see the notes after them.", "values": {"host_band_gap_eV": 0.97, "stable_charges": [0], "transition_levels": []}, "structure": {"cell": {"a": 4.314, "b": 12.865, "c": 6.041}, "sites": [["Mg", "2a", 0, 0, 0], ["Hg", "4d", 0, 0.3343, 0.0058], ["Se", "2b", 0, 0.5, 0.2712], ["Se", "4d", 0, 0.1619, 0.2479]], "relaxed_in": "r²SCAN+rVV10", "starting_structure": "a calculated one from the Alexandria database"}, "ground_state": {"method": "r²SCAN+rVV10", "program": "our DFT code", "energy_above_hull_meV_per_atom": 36, "magnetic_order": "none"}, "notes_on_the_results": {"notes": ["Charges from +2 to −2 were calculated, in a supercell of 48 atoms whose images lie 10.5 Å apart. There, at one mean-value k-point, away from Γ, VASP relaxed 17 defect structures with PBEsol, and then, with r²SCAN+rVV10, the best at each charge that the defect held. A relaxation stops, often at its first step in the second functional, once it is predicted to gain under 4 meV more in the first or 8 meV in the second, and that gain is counted. One that runs out of steps may have up to 50 meV left. The size correction (after Kumagai and Oba) uses a static permittivity of 14.3 to 16.9 by axis, from our DFT code's perturbation theory with r²SCAN. That functional gives this crystal a direct gap of only 0.53 eV, so the permittivity is a rough one, from a coarse k-mesh that avoids the points of high symmetry.", "VASP then ran HSE06 on one of the defect's structures and on the perfect cell, with the atoms held. Those are the states that were stable in r²SCAN or might become so, and the hybrid hasn't tested any other charge. The valence-band top is the perfect cell's highest level, moved by r²SCAN's step from its k-point to the true top, and the gap of 1.0 eV is HSE06's by our DFT code. These values leave out spin–orbit coupling, which narrows the ground state's gap by 0.08 eV.", "The defect is neutral at every Fermi level, with no level found in the gap. No positive state was found to be stable in the gap. No negative state was found to be stable in the gap.", "Counting from the valence-band top, the study from r²SCAN+rVV10's energies, in the same gap, has no level in the gap.", "At a charge of 0, it has 4 Se at 2.67 Å, where Mg had 4 Se at 2.56 Å.", "The remaining notes are on the crystal's structure and ground state.", "In r²SCAN+rVV10, a gap as narrow as this crystal's is often half the real one, or less."], "on_the_method": {"known_error": "This sort of defect wasn't checked systematically, but donors' levels deeper than 0.1 eV were 0.3 eV from measured ones on average, and anion vacancies' 0.5 eV."}}, "run_times": {"this_property": ["Our DFT code, r²SCAN single point, 2 runs (6 atoms): 7 s (72 k-points) and 12 s (240 k-points) on 4 vCPUs (Intel Xeon 6975P-C).", "Our DFT code, r²SCAN single point with band energies, 2 runs (6 atoms, 135 k-points): 13 s (bands at 4 k-points) and 34 s (bands at 136 k-points) on 4 vCPUs.", "Our DFT code, HSE06 single point (6 atoms, 135 k-points): 59 s on 16 vCPUs (AMD EPYC).", "Our DFT code, r²SCAN single point with band energies (6 atoms, 135 k-points, bands at 4 k-points): 7 s on 4 vCPUs (AMD EPYC).", "Our DFT code, r²SCAN DFPT permittivity and Born charges with their ground state (6 atoms, 48 k-points): 3.3 min on 4 vCPUs (Intel Xeon 6975P-C).", "Our DFT code, r²SCAN DFPT Γ-point phonons with their ground state (6 atoms, 48 k-points): 7.2 min on 4 vCPUs (AMD EPYC).", "pydefect, finite-size charge corrections, 14 runs: 2 to 3 s each on 4 vCPUs (AMD EPYC), summing to 36 s.", "Its runs, timed or not, include those on the perfect crystal, and the semilocal search for the defect's structures."]}}